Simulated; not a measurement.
{"series": "A molecule breaks one of a surface atom's bonds (the etchant: F₂; the proton's relay: none; the surface: Si(100)-(2×1), with one H on each dimer atom; the site: 1; the bond: to *Si (a back bond); the atom's end groups: H; the atom's bonds to the solid: 3)", "what_changes": "the strain, in %", "about": "These values are gathered from the members' own records, and the series may have further members that aren't given here. A pair of members is compared in the methods that have both. The methods disagree on it if two put it in opposite orders, each by more than any stated margin, and it's otherwise too close to tell if one is within that margin. Signs are counted likewise. A percentage is null where the mean size is within the margin. Agreement between methods doesn't show that they're right.", "quantities": [{"quantity": "the reaction energy, in eV", "methods_and_checks": ["Plane-wave PAW DFT on slabs in VASP 6.6.1, with no zero-point terms. A learned potential proposed the structures, r²SCAN+rVV10 converged them, and any other method is a single point on those. Where 17 saddles from the same search were set against experiments, mostly for small molecules on silicon and metals, r²SCAN+rVV10's energy from the gas was off by 0.38 eV on average (70% of their mean size), and too low in 16. Against seven measured activation energies of eliminations from silanes, halodisilanes and germanes in the gas, r²SCAN+rVV10 with zero-point terms was off by 0.18 eV on average (8%), and missed our mark on the changes between like reactions (0.28 eV off, or about 100% of their mean size). On those molecules ωB97M-V (7%) and CCSD(T) (5%) met our marks. The highest step of one atom's removal didn't predict the measured activation energies of eight whole etches of Si and SiO₂, and missed our mark. Three of those, all by halogens or their atoms, had a stage for which no path to a stable product was found, and the other five were off by 0.8 eV on average (about 80%). These checks, and any counts of repeated searches, are from calculations in our DFT code, another code. The quickest 26 of 28 steps that were searched afresh in both codes had the same sort of outcome, though in one a search found only a part of the path. Their r²SCAN+rVV10 barriers and other energies differed by a mean 0.018 eV (under 2%), and by at most 0.05 eV but for two reaction energies (0.13 and 0.28 eV), whose searches probably found different products. The other 2 weren't compared. RPBE has no dispersion term, so can put a state that dispersion binds, as it does a large adsorbed molecule, far too high. The methods' agreement is therefore also counted without it."], "members": [{"member": "-2", "note": "Its own record lists a doubt. A search for the etchant's first reaction there has a record of its own.", "r²SCAN+rVV10": -6.8, "HSE06-D3(BJ)": -6.54, "rev-vdW-DF2": -6.46, "RPBE": -5.89}, {"member": "2", "note": "Its own record lists a doubt. A search for the etchant's first reaction there has a record of its own.", "r²SCAN+rVV10": -7.07, "HSE06-D3(BJ)": -6.86, "rev-vdW-DF2": -6.69, "RPBE": -6.15}], "agreement": {"margin": 0.03, "all methods but RPBE": {"on_each_member's_sign": {"agree": 2, "disagree": 0}, "on_each_pair's_order": {"agree": 1, "disagree": 0}}, "all methods": {"on_each_member's_sign": {"agree": 2, "disagree": 0}, "on_each_pair's_order": {"agree": 1, "disagree": 0}}, "HSE06-D3(BJ) against r²SCAN+rVV10": {"on_each_member's_sign": {"agree": 2, "disagree": 0}, "on_each_pair's_order": {"agree": 1, "disagree": 0}, "mean_difference": 0.235, "mean_absolute_difference_as_percent_of_the_mean_size": 3.4, "mean_absolute_difference_in_changes_between_members_as_percent_of_their_mean_size": 18.5}, "rev-vdW-DF2 against r²SCAN+rVV10": {"on_each_member's_sign": {"agree": 2, "disagree": 0}, "on_each_pair's_order": {"agree": 1, "disagree": 0}, "mean_difference": 0.36, "mean_absolute_difference_as_percent_of_the_mean_size": 5.2, "mean_absolute_difference_in_changes_between_members_as_percent_of_their_mean_size": 14.8}, "RPBE against r²SCAN+rVV10": {"on_each_member's_sign": {"agree": 2, "disagree": 0}, "on_each_pair's_order": {"agree": 1, "disagree": 0}, "mean_difference": 0.915, "mean_absolute_difference_as_percent_of_the_mean_size": 13.2, "mean_absolute_difference_in_changes_between_members_as_percent_of_their_mean_size": 3.7}}}]}